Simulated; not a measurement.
{"formula": "Pb7V4O8F18", "space_group": "P2_1/c", "property": "refractive index and optical absorption", "method": {"name": "r²SCAN by independent particles, moved to HSE06's gap, without excitons, local fields, phonons or spin–orbit coupling", "program": "dft", "known_error": "In our tests on 54 crystals with direct gaps over 1.2 eV, it missed the refractive index measured below the gap by 3% on average, while Abbe numbers were about a quarter too high, and absorption near the edge was often only half the measured."}, "notes": ["If p, d or f levels of Pb form a band edge, spin–orbit coupling mixes them, which can brighten a weak or forbidden transition, though not one that parity forbids, and can shrink the spread between polarisations.", "The onsets share the error of HSE06's gap. In our tests on 25 oxides of early transition metals to which it gave 2 to 4 eV, HSE06 missed the measured gap, mostly an edge of absorption, by 0.4 eV on average, and was usually too wide.", "In our tests on five halides of Tl or Pb, HSE06's gap with the coupling was 0.4 to 1.0 eV narrower than the measured one.", "Coordinates of k are in the reciprocal axes of the conventional cell.", "The remaining notes are on the crystal's structure and ground state.", "In our tests on thirteen oxides of pentavalent V, the gap in r²SCAN was from 13% narrower than the measured one to 30% wider, and more often wider."], "structure": {"cell": {"a": 10.207, "b": 7.326, "c": 15.872, "beta": 120.02}, "sites": [["Pb", "2a", 0, 0, 0], ["Pb", "4e", 0.0907, 0.0198, 0.6458], ["Pb", "4e", 0.3537, 0.6535, 0.0297], ["Pb", "4e", 0.471, 0.1738, 0.1837], ["V", "4e", 0.1997, 0.5076, 0.7706], ["V", "4e", 0.2395, 0.1393, 0.9054], ["O", "4e", 0.1416, 0.6018, 0.8396], ["O", "4e", 0.17, 0.2394, 0.2999], ["O", "4e", 0.3853, 0.5165, 0.839], ["O", "4e", 0.3989, 0.2384, 0.9768], ["F", "4e", 0.0277, 0.5107, 0.3433], ["F", "4e", 0.0886, 0.659, 0.0038], ["F", "4e", 0.1309, 0.2228, 0.4512], ["F", "4e", 0.1928, 0.6994, 0.6901], ["F", "4e", 0.2134, 0.1464, 0.1589], ["F", "4e", 0.2631, 0.5279, 0.5115], ["F", "4e", 0.3018, 0.5557, 0.3632], ["F", "4e", 0.3405, 0.0172, 0.6546], ["F", "4e", 0.4745, 0.6762, 0.6733]], "relaxed_in": "r²SCAN", "starting_structure": "a measured one from the Crystallography Open Database"}, "values": {"refractive_index_at_long_wavelengths": 1.98, "electronic_permittivity": 3.93, "refractive_index_at_589_nm": 2.04, "refractive_index_at_589_nm_by_polarisation": {"along b": 1.97, "at 12° from c": 2.04, "at 42° from a": 2.11}, "birefringence_at_long_wavelengths": 0.118, "birefringence_at_589_nm": 0.133, "abbe_number": 22, "onset_of_direct_absorption_at_1_per_μm_eV": 3.77, "onset_above_band_gap_eV": 0.07, "onset_of_direct_absorption_at_10_per_μm_eV": 4.41, "direct_absorption_at_589_nm_per_μm": 0, "efficiency_of_an_ideal_solar_cell_0.5_μm_thick_by_direct_absorption_percent": 0.3}, "ground_state": {"method": "r²SCAN", "program": "dft", "energy_above_hull_meV_per_atom": 0, "magnetic_order": "none"}, "notes_on_the_results": {"notes": ["Every transition is moved up by 1.11 eV, which makes the least direct gap 3.73 eV, as in HSE06. The band gap in HSE06 is 3.70 eV, and without phonons nothing is absorbed between the two.", "The transition across r²SCAN's least direct gap, at the zone-boundary point k = (0.5, 0, 0), is forbidden or nearly so: its Kane energy 2|p|²/m is under 0.01 eV. The first transition at that point whose mean Kane energy is 1 eV or more lies 1.33 eV higher.", "Some polarisation reaches 1 per μm at 3.75 eV, and at 3.96 eV all of them do, a spread of 0.21 eV. The first polarisation lies at 45° from c and the last at 5° from a, 79° apart.", "Up to 11 eV, the mean ε₂, smoothed by 0.1 eV, has peaks of 4.1 at 5.2 eV, 3.1 at 5.8 eV and 5.6 at 9.5 eV."]}, "run_times": {"this_property": ["HSE06 single point with band energies (74 atoms, 9 k-points, bands at 2 k-points): 39 s on 32 vCPUs (AMD EPYC).", "r²SCAN single point with independent-particle optics (74 atoms, 18 k-points, 583 bands, k·p interpolation between the k-points): 4.2 min on 16 vCPUs (Intel Xeon).", "r²SCAN single point with independent-particle optics (74 atoms, 18 k-points, 1 k-point for the optics, 155 empty bands): 95 s on 16 vCPUs (Intel Xeon).", "Together these used 1.9 vCPU-hours."]}}